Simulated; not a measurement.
{"formula": "KZn2(BO3)Br2", "space_group": "R32", "property": "piezoelectric response", "method": {"name": "r²SCAN, from the Berry phases and stresses of strained cells, the Born charges and the vibrations at Γ, at 0 K", "program": "dft", "known_error": "In our tests of r²SCAN on three crystals like wurtzite, d₃₃ was 2 to 20% from the measured one, and a soft crystal's coefficients, or those whose electrons' and atoms' parts largely cancel, can be much further off."}, "notes": ["The coefficients are the independent ones of one domain, in Voigt's notation, with x along a and y in the plane of a and b. e is for a held strain, and d for a free crystal. Both change sign in the inverted crystal.", "The remaining notes are on the crystal's structure and ground state.", "The gap in r²SCAN is typically 20 to 30% too narrow, by our tests."], "values": {"largest_longitudinal_e_C_per_m2": 0.12, "largest_longitudinal_d_pC_per_N": 2.5, "largest_shear_d_pC_per_N": 5.8, "size_of_hydrostatic_d_pC_per_N": 0.0, "largest_longitudinal_g_mV_m_per_N": 62.7, "largest_thickness_coupling_k2_percent": 0.4, "largest_shear_thickness_coupling_k2_percent": 1.4, "largest_clamped_film_e31f_C_per_m2": 0.17, "largest_harvesting_figure_GPa": 0.74, "e_C_per_m2": {"e11": -0.12, "e14": 0.01}, "d_pC_per_N": {"d11": -2.5, "d14": 4.3}, "elastic_constants_GPa": {"C11": 89.6, "C12": 36.4, "C13": 20.4, "C33": 31.6, "C44": 6.3, "C14": 3.1}}, "structure": {"cell": {"a": 4.967, "c": 28.367}, "sites": [["K", "3a", 0, 0, 0], ["Zn", "6c", 0, 0, 0.1917], ["B", "3b", 0, 0, 0.5], ["O", "9e", 0.7234, 0, 0.5], ["Br", "6c", 0, 0, 0.2763]], "relaxed_in": "r²SCAN", "starting_structure": "a calculated one from the Open Quantum Materials Database"}, "ground_state": {"method": "r²SCAN", "program": "dft", "energy_above_hull_meV_per_atom": 0, "magnetic_order": "none"}, "notes_on_the_results": {"notes": ["The longitudinal e is largest in size along a, at −0.12 C/m². Of that, +0.18 comes from the electrons with the atoms held, and −0.30 from the atoms' shifts, to which the vibration at 393 cm⁻¹ (63% O, 25% Zn and 13% B, by kinetic energy) gives −0.22.", "A plate's most nearly longitudinal thickness vibration has a coupling k² of up to 0.4%, with the plate's normal along a. Along it, the static permittivity with the cell held is 4.5, and the stiffness against stretching is 90 GPa. A shear thickness vibration's k² is up to 1.4%, with the normal along (x, y, z) = (0.00, −0.99, 0.14). Its motion is along (x, y, z) = (1.00, 0.00, 0.00), with an e of 0.12 C/m² in size and a stiffness at zero field of 25.3 GPa. The static permittivity along that normal is 4.5.", "In a film that its substrate holds in the plane, the transverse coefficient e₃₁,f, which is the charge on its faces for a stretch in the plane, is up to 0.17 C/m² in size, with the film's normal along a. With that normal, e₃₁,f is +0.17 C/m² for a stretch along (x, y, z) = (0.00, 0.99, 0.11), against +0.03 for one across that. Of the +0.17, −0.25 comes from the electrons with the atoms held, and +0.42 from the atoms' shifts, to which the vibration at 393 cm⁻¹ (63% O, 25% Zn and 13% B, by kinetic energy) gives +0.31. The harvesting figure e₃₁,f²/ε is up to 0.74 GPa, with the normal along a, where the film's relative permittivity is 4.5.", "In size, the largest longitudinal d is 2.5 pC/N, along a. The largest voltage coefficient g of a plate with electrodes on its faces, which is d over the free crystal's permittivity, both along its normal, is 62.7 mV m/N, along a. The largest shear coefficient of any cut is 5.8 pC/N in size, with the field along (x, y, z) = (0.00, −0.94, 0.35), and the shear in a plane that contains the field. The crystal isn't polar, so an equal pressure on all sides gives no polarisation."]}, "run_times": {"this_property": ["r²SCAN DFPT Γ-point phonons, permittivity and Born charges with their ground state (9 atoms, 49 k-points, further k-points of its own for the field's response): 19 s on 16 vCPUs (AMD EPYC).", "r²SCAN single point with Berry-phase polarisation, 5 runs (9 atoms, 5×5×5 k-mesh): 18 to 37 s each on 4 vCPUs (AMD EPYC), summing to 2.7 min.", "Together these used 16 vCPU-minutes."]}}